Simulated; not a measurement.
{"formula": "CoIr3", "space_group": "P6_3/mmc", "property": "electric field gradients and quadrupole couplings", "method": {"name": "r²SCAN", "program": "dft", "known_error": "These runs use the DFT code's usual PAW data, as the ground state did."}, "notes": ["The gradients are for atoms at rest. Vzz is the tensor's principal value of largest size. A coupling is the size of eQVzz/h, for the isotope's tabulated quadrupole moment Q (Stone, IAEA, INDC(NDS)-0833, 2021).", "Spin–orbit coupling is left out, which can move the gradients at and beside Ir. In our tests it moved some heavy elements' by next to nothing, and Bi's in Bi₂Se₃ by over half.", "The gradients are those of the magnetic state, whose order, uneven filling of the orbitals or slight distortion can give a site a gradient or an asymmetry that the structure's symmetry forbids. Where it makes a site's atoms differ, the largest is given. An NQR line leaves out the hyperfine field of that order, which would split it.", "The remaining notes are on the crystal's structure and ground state.", "r²SCAN puts the magnetic metals Cr, Fe and Co too low in energy beside many of their compounds, so one that has been made can seem unstable, most of all where that element is among its competing phases.", "r²SCAN can give a metal moments that are too large, or that the real one lacks, and can choose the wrong order."], "caution": "Some of these results are doubtful; see the notes after them.", "values": {"sites": {"Co": {"Vzz_1e21_V_per_m2": -0.56, "asymmetry": 0.0, "isotope": "59Co", "quadrupole_coupling_size_MHz": 5.69, "highest_NQR_line_MHz": 1.22}, "Ir": {"Vzz_1e21_V_per_m2": 1.61, "asymmetry": 0.45, "Vzz_axis": "at right angles to c (towards a neighbouring Co)", "isotope": "191Ir", "quadrupole_coupling_size_MHz": 31.8, "highest_NQR_line_MHz": 16.4}}}, "structure": {"cell": {"a": 5.386, "c": 4.324}, "sites": [["Co", "2c", "1/3", "2/3", 0.25], ["Ir", "6h", 0.8311, 0.6622, 0.25]], "relaxed_in": "r²SCAN", "starting_structure": "a calculated one from the Alexandria database"}, "ground_state": {"method": "r²SCAN", "program": "dft", "energy_above_hull_meV_per_atom": 46, "magnetic_order": "ferromagnetic"}, "notes_on_the_results": {"notes": ["By Löwdin's projections in the DFT code, Ir's d orbitals hold 7.93 electrons, and dxy + dx²−y² − (dxz + dyz)/2 − dz² is −0.03, with z along the axis of Vzz. These counts move charge from anions to cations, so they compare only between sites with like neighbours, and to about 0.03 electron. A positive imbalance makes Vzz more positive, but uneven p orbitals, which aren't counted, often outweigh it.", "The gradient at Ir is less sure than the known error says.", "At Co, a coarser mesh of k-points may change the gradient by up to a quarter, or by 0.04 × 10²¹ V/m² where it is small.", "The remaining notes are on the crystal's structure and ground state.", "Another structure of this formula, one built by analogy with a form of NiIr₃, in space group I4/mmm, lies 43 meV per atom below the crystal."]}, "run_times": {"this_property": ["r²SCAN single point with electric field gradients (8 atoms, 4,275 k-points, spin-polarised): 47 s on 16 vCPUs (Intel Xeon).", "r²SCAN single point with electric field gradients on a coarser k-mesh as a check (8 atoms, 2,160 k-points, spin-polarised): 3.9 min on 4 vCPUs (Intel Xeon).", "r²SCAN single point (8 atoms, 972 k-points, spin-polarised): 2.1 min on 4 vCPUs (Intel Xeon).", "Together these used 37 vCPU-minutes."]}}